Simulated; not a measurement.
{"formula": "C9H15F3O3", "space_group": "P6_3", "property": "electric field gradients and quadrupole couplings", "method": {"name": "r²SCAN+rVV10", "program": "dft", "known_error": "In our tests on 74 crystals, 83 quadrupole couplings of various elements lay typically 10% from the measured ones, and within 25% four times in five, though small ones can be far off."}, "notes": ["The gradients are for atoms at rest. Vzz is the tensor's principal value of largest size. A coupling is the size of eQVzz/h, for the isotope's tabulated quadrupole moment Q (Stone, IAEA, INDC(NDS)-0833, 2021). A site's number counts its element's sites in the structure's order.", "Our tests had no ²H. Where water or a CH₃, NH₃ or NH₄ group turns, a measured coupling is an average, and can be far smaller.", "The remaining notes are on the crystal's structure and ground state.", "In a crystal of molecules, the gap in r²SCAN+rVV10 was typically 35 to 45% narrower than by G₀W₀ in our tests."], "caution": "Some of these results are doubtful; see the notes after them.", "values": {"sites": {"C1": {"Vzz_1e21_V_per_m2": 4.06, "asymmetry": 0.03}, "C2": {"Vzz_1e21_V_per_m2": 5.69, "asymmetry": 0.11}, "C3": {"Vzz_1e21_V_per_m2": 3.21, "asymmetry": 0.41}, "H1": {"Vzz_1e21_V_per_m2": 2.71, "asymmetry": 0.08, "isotope": "2H", "quadrupole_coupling_size_MHz": 0.187, "highest_NQR_line_MHz": 0.144}, "H2": {"Vzz_1e21_V_per_m2": 2.8, "asymmetry": 0.08, "isotope": "2H", "quadrupole_coupling_size_MHz": 0.194, "highest_NQR_line_MHz": 0.149}, "H3": {"Vzz_1e21_V_per_m2": 2.65, "asymmetry": 0.08, "isotope": "2H", "quadrupole_coupling_size_MHz": 0.183, "highest_NQR_line_MHz": 0.141}, "H4": {"Vzz_1e21_V_per_m2": 2.59, "asymmetry": 0.08, "isotope": "2H", "quadrupole_coupling_size_MHz": 0.179, "highest_NQR_line_MHz": 0.138}, "H5": {"Vzz_1e21_V_per_m2": 2.45, "asymmetry": 0.06, "isotope": "2H", "quadrupole_coupling_size_MHz": 0.169, "highest_NQR_line_MHz": 0.129}, "O": {"Vzz_1e21_V_per_m2": -19.1, "asymmetry": 0.94, "Vzz_axis": "at 89° to its shortest bond (to C)", "isotope": "17O", "quadrupole_coupling_size_MHz": 11.8, "highest_NQR_line_MHz": 3.16}, "F": {"Vzz_1e21_V_per_m2": 27.9, "asymmetry": 0.01}}}, "structure": {"cell": {"a": 11.264, "c": 4.58}, "sites": [["C", "6c", 0.0631, 0.2955, 0], ["C", "6c", 0.1828, 0.5942, 0.1128], ["C", "6c", 0.2565, 0.5178, 0.0209], ["H", "6c", -0.0157, 0.3167, 0.0817], ["H", "6c", 0.0345, 0.1907, 0.0592], ["H", "6c", 0.0678, 0.3058, 0.7618], ["H", "6c", 0.0799, 0.5465, 0.0186], ["H", "6c", 0.2564, 0.5173, 0.7808], ["O", "6c", 0.1894, 0.8069, 0.1287], ["F", "6c", 0.1637, 0.5836, 0.4176]], "relaxed_in": "r²SCAN+rVV10", "starting_structure": "a measured one from the Crystallography Open Database"}, "ground_state": {"method": "r²SCAN+rVV10", "program": "dft", "energy_above_hull_meV_per_atom": 264, "magnetic_order": "none"}, "notes_on_the_results": {"notes": ["By Löwdin's projections, O's p orbital along the axis of Vzz holds 1.89 electrons, and the two across it 1.43 each on average. These counts move charge from anions to cations, so they compare only between sites with like neighbours, and to about 0.03 electron. In our tests such counts followed large changes of a gradient, but not always those of about 10%.", "Where the asymmetry is near 1, Vzz's sign and axis say little.", "The remaining notes are on the crystal's structure and ground state.", "Its volume ends 6% smaller than in the measured structure from which it began. The calculation leaves out thermal and zero-point expansion."]}, "run_times": {"this_property": ["r²SCAN+rVV10 single point with electric field gradients (60 atoms, 128 k-points): 17 s on 16 vCPUs (AMD EPYC).", "r²SCAN+rVV10 single point (60 atoms, 128 k-points): 39 s on 16 vCPUs (Intel Xeon).", "Together these used 15 vCPU-minutes."]}}